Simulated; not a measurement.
{"formula": "MnAmS3", "space_group": "Pnma", "property": "Bader charges", "method": {"name": "r²SCAN, with Bader's analysis of the density", "program": "our DFT code", "known_error": "In our tests on over 100 crystals, our DFT code's and VASP's mean charges of an element differed by 0.01 e in the median, and by about 0.3 e at most, in perchlorates, where our DFT code's match a calculation with all the electrons."}, "notes": ["Sites are numbered by element in the order of the structure's list, and are given only where an element's atoms differ by 0.05 e or more.", "A Bader charge is not an oxidation state: in a salt it's usually smaller, and in an alloy it also counts how the atoms share the space.", "Our own script averages the atoms' charges, and gives any maximum of the density on a bond between two like atoms of a non-metal or metalloid to those atoms.", "Electrons between the atoms, as in an electride, count as an atom's unless the density has a maximum there.", "The values leave out spin–orbit coupling.", "The remaining notes are on the crystal's structure and ground state.", "Nearly all the compounds of Am from which the hull is built are copies of like elements' compounds, so a missing competing phase is likelier than usual.", "A partly filled 5f shell has several states in r²SCAN, and a calculation can end in one that is up to 0.1 eV per atom above the lowest, with another gap and another ranking of the magnetic orders. In our tests against measurement, r²SCAN bound trivalent americium too weakly, by about 0.8 eV for each Am atom, and tetravalent by 0.4. So it can make americium divalent where it really isn't.", "The ground state's moments on americium are the spins alone, without the orbital moments that spin–orbit coupling brings. In trivalent americium, the usual kind, the orbital moment cancels the spin, so americium may really have no moment.", "r²SCAN puts the filled 5f levels of americium too high and the empty ones too low, which can close a gap, and then makes its magnetic order unreliable.", "Without a U, r²SCAN can turn an insulating sulfide or selenide with moments into a metal, as r²SCAN did GaV₄S₈ in our tests, though most such metals had no gap in HSE06 either.", "r²SCAN can give a metal moments that are too large, or that the real one lacks, and can choose the wrong order."], "caution": "The crystal's structure or ground state is in some doubt; see the notes after the results.", "values": {"mean_charges_e": {"Mn": 1.33, "Am": 1.66, "S": -1.0}, "charges_of_unlike_sites_e": {"S1": -0.95, "S2": -0.97, "S3": -1.07}, "mean_basin_volumes_Å3": {"Mn": 9.8, "Am": 19.4, "S": 22.1}}, "structure": {"cell": {"a": 7.704, "b": 3.758, "c": 13.18}, "sites": [["Mn", "4c", 0.1617, 0.25, 0.0549], ["Am", "4c", 0.405, 0.25, 0.8284], ["S", "4c", 0.0206, 0.25, 0.8914], ["S", "4c", 0.1553, 0.25, 0.4954], ["S", "4c", 0.3076, 0.25, 0.2117]], "relaxed_in": "r²SCAN", "starting_structure": "a guess, made by putting other elements into another crystal's structure, with its cell estimated from like compounds, by learned potentials and a fit to DFT's volumes"}, "ground_state": {"method": "r²SCAN", "program": "our DFT code", "energy_above_hull_meV_per_atom": 9, "magnetic_order": "ferromagnetic"}, "notes_on_the_results": {"notes": ["The remaining notes are on the crystal's structure and ground state.", "Spin–orbit coupling takes the ground state's density of states at the Fermi level from 0.51 to 0.68 per eV per atom. So large a change may come from a sharp peak, and is then unreliable."]}, "run_times": {"this_property": ["Our DFT code, r²SCAN single point with Bader charges (20 atoms, 240 k-points, spin-polarised): 1.7 min on 16 vCPUs (Intel Xeon)."]}}